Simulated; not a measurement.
{"formula": "CsCaCl3", "space_group": "Pm-3m", "property": "orbital make-up of the electronic states", "method": {"name": "r²SCAN+rVV10, with Löwdin's projections of the states", "program": "our DFT code", "known_error": "In our tests on 61 crystals, our DFT code and VASP agreed within 0.05 eV on a centre and 1 point on a share nine times in ten, but another choice of orbitals often changes a share by 10 to 60% of itself, and typically moves a centre by 0.1 eV, or by 0.3 for an early metal's d and 0.7 for a metal's p."}, "notes": ["Our DFT code projects the states on free atoms' orbitals, made orthogonal by Löwdin's method, and our own script averages over energy, so counts and shares are approximate.", "A shell's centre is the mean energy of the middle 80% of its filled states, over all its element's atoms, and its marks are the means around their 10% and 90% points. Its count includes its share of the bonds, so a formally empty shell has one too.", "Energies are from the valence-band top, and states are counted down to −17 eV. A shell may have gaps between its marks, so its centre is a mean and needn't be a level. Weight in a distant band can pull a mark far out, and the centre too.", "The shares of the highest filled and the lowest empty state are means over any states that are degenerate with them. Those within 0.3 eV can differ, since a flatter band nearby can outweigh that state.", "The rest of the states lies in shells that aren't named, such as most elements' outer s, or in no orbital, as between the atoms. Most metals' empty p shells aren't projected on, so their neighbours' counts and shares take in part of that weight.", "The empty d shell of Ca is projected on for the shares, and not for the counts.", "The empty d shell of Cs isn't projected on, so the other atoms' shares take in part of that weight.", "The d shell of Ca is wide enough to take in part of the neighbours' states, so its weight in the filled states can be too high.", "These states are calculated without spin–orbit coupling, which would split Cs 5p.", "The remaining notes are on the crystal's structure and ground state.", "The gap of a halide in r²SCAN+rVV10 is typically 25 to 35% too narrow, by our tests."], "structure": {"cell": {"a": 5.367}, "sites": [["Cs", "1a", 0, 0, 0], ["Ca", "1b", 0.5, 0.5, 0.5], ["Cl", "3c", 0, 0.5, 0.5]], "relaxed_in": "r²SCAN+rVV10", "starting_structure": "a calculated one from the Materials Project"}, "values": {"filled_shells": {"Cs 5p": {"electrons_per_atom": 6.0, "centre_eV": -5.86, "lower_mark_eV": -5.9, "upper_mark_eV": -5.8}, "Cl 3p": {"electrons_per_atom": 5.8, "centre_eV": -0.97, "lower_mark_eV": -1.8, "upper_mark_eV": -0.3}}, "shares_within_0.3_eV_of_the_valence_band_top_percent": {"Cl 3p": 99, "the rest": 1}, "shares_within_0.3_eV_of_the_conduction_band_bottom_percent": {"Ca 3d": 81, "Cl 3p": 1, "the rest": 18}, "shares_of_the_highest_filled_state_percent": {"Cl 3p": 100}, "shares_of_the_lowest_empty_state_percent": {"Ca 3d": 84, "the rest": 16}}, "ground_state": {"method": "r²SCAN+rVV10", "program": "our DFT code", "energy_above_hull_meV_per_atom": 0, "magnetic_order": "none"}, "notes_on_the_results": {"notes": ["The highest energy at which Cs 5p holds most of the states is −5.78 eV, and the next band begins 3.10 eV above that."]}, "run_times": {"this_property": ["Our DFT code, r²SCAN+rVV10 single point with density of states, 2 runs (5 atoms, 5×5×5 k-mesh, 11×11×11 k-mesh for the density of states): 11 s each on 4 vCPUs (Intel Xeon).", "Of these, the runs added for the analysis of the shells (methods run: r²SCAN+rVV10) used 44 vCPU-seconds.", "Of these, the runs added for the analysis of the band edges (methods run: r²SCAN+rVV10) used 44 vCPU-seconds.", "A calculation may also rest on runs that weren't added for it."]}}